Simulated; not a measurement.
{"title": "W dissolved in Ni₂Si", "series": ["Guests in Ni₂Si, between the sites", "Guests in Ni₂Si, on the Ni site", "Guests in Ni₂Si, on the Si site", "W in silicides, between the sites", "W in silicides, on a metal's site", "W in silicides, on a non-metal's site"], "method": "Plane-wave PAW DFT in our DFT code, in a neutral periodic cell of the ideal crystal, of fixed size, at 0 K, with no zero-point energy or spin–orbit coupling. The learned potential PET-OMat-S 1.0 proposed starting structures, and gives none of the values. r²SCAN relaxed them with quicker settings: a 2×2×2 k-mesh, a smearing of 0.2 eV, coarser grids, larger cores for a host's late metals, and plane waves that fade out around 390 eV. r²SCAN's energies are single points at those structures, on a 7×7×6 mesh (interpolated from a coarser one) with that cutoff at 510 eV and a search for lower electronic and magnetic states, and are extrapolated from a smearing of 0.1 eV to none. PBEsol, RPBE and optB86b-vdW gave single points on the coarse mesh, with spin only where r²SCAN has moments and with those structures stretched to each one's own lattice, and take r²SCAN's correction for the mesh.", "definitions": "A solution energy is that of putting one guest atom in the crystal, and is positive where that costs energy. The guest comes from body-centred cubic W. A removed host atom goes to a reservoir at either of two limits. Each is where the host meets that pure element (face-centred cubic Ni; diamond-cubic Si) or, if that comes first, where the other element's vacancies cost nothing. Each method has its own limits, which are named as in r²SCAN. These are outer bounds, which ignore antisites, the host's other compounds and any that the guest would form. A relaxation volume is by how much the defect would swell the crystal at a fixed shape (which the bulk modulus also assumes), from the cell's pressure. The strain energy is roughly what that swelling would take off the solution energy, and hasn't been taken off. A route's highest saddle includes the making of any vacancy, and so is its activation energy in equilibrium, along its easiest direction. Routes and sites that aren't listed aren't compared, and may be lower.", "known_errors": "These solution energies haven't been checked against measurements. Interstitials' barriers in compounds haven't been checked against measurements. In compounds, activation energies were on average 51% off the measured ones, and 9 of 10 were too high. That misses our mark for the values. In tests, a final mesh 1.6 times as dense moved 9 solution energies by 0.03 eV on average (0.9% of their size, and 0.06 eV at most). Cells of twice the size moved 15 solution energies by 0.05 eV on average (1.4% of their size, and 0.19 eV at most). VASP in our DFT code's place moved 9 solution energies by 0.01 eV on average (0.3% of their size, and 0.03 eV at most).", "doubts": ["Some of these results are doubtful; see the notes after them."], "host": {"name": "Ni₂Si", "structure": "Co₂Si type", "space_group": "Pnma (62)", "r²SCAN lattice constants, Å": [4.93, 3.698, 7.01], "r²SCAN bulk modulus, GPa": 219, "supercell": "96 sites, at least 10.19 Å from their images", "formation energy, eV per atom": {"r²SCAN": -0.53, "PBEsol": -0.62, "RPBE": -0.51, "optB86b-vdW": -0.54}, "r²SCAN mean Bader charges, e": {"Ni": -0.28, "Si": 0.56}, "r²SCAN chemical potentials, in eV from the pure elements'": {"Ni-rich": {"Ni": 0.0, "Si": -1.58}, "Si-rich": {"Ni": -0.79, "Si": 0.0}}}, "sites": {"on the Ni site": {"solution energy, eV": {"against pure Ni": {"r²SCAN": 1.55, "PBEsol": 1.61, "RPBE": 1.36, "optB86b-vdW": 1.45}, "Ni-rich": {"r²SCAN": 1.55, "PBEsol": 1.61, "RPBE": 1.36, "optB86b-vdW": 1.45}, "Si-rich": {"r²SCAN": 0.76, "PBEsol": 0.68, "RPBE": 0.59, "optB86b-vdW": 0.64}}, "agreement": "r²SCAN, PBEsol, RPBE and optB86b-vdW put its value against pure Ni from 1.36 to 1.61 eV, a spread of 16% of r²SCAN's value.", "in r²SCAN": {"guest's nearest atoms' distances, Å": {"Si": [2.45, 2.45, 2.47, 2.6, 2.6], "Ni": [2.62, 2.63, 2.63, 2.64, 2.65, 2.72, 2.75, 2.75]}, "guest's Bader charge, e": 0.45, "guest's Bader volume, Å³": 14.1, "guest's moment, μB": 0.0, "relaxation volume, Å³": 8.0, "those distances in the perfect crystal, Å": {"Si": [2.32, 2.32, 2.39, 2.55, 2.55], "Ni": [2.54, 2.54, 2.54, 2.54, 2.56, 2.61, 2.69, 2.69]}, "guest's distance from the site, Å": 0.09, "largest move of a host atom, Å": 0.21, "strain energy of the fixed cell, eV": 0.04, "atoms around the guest (x y z from it, Å)": "Si -1.46 1.88 -0.55; Si -1.46 -1.89 -0.55; Si 0.99 0.00 -2.26; Si 1.23 1.86 1.33; Si 1.23 -1.86 1.33; Ni 2.53 0.00 0.68; Ni 1.56 1.88 -0.96; Ni 1.56 -1.88 -0.96; Ni -2.53 0.00 0.73; Ni 0.67 0.00 2.56; Ni -2.04 0.00 -1.80; Ni -1.08 1.85 1.74; Ni -1.08 -1.85 1.74; Ni -0.44 1.80 -2.70; Ni -0.44 -1.80 -2.70; Si -1.61 0.00 2.96", "each Wyckoff site's energy over the lowest, with the quicker settings, eV": [["4c", 0.0], ["4c", 0.59]]}}, "on the Si site": {"solution energy, eV": {"against pure Si": {"r²SCAN": 2.93, "PBEsol": 3.0, "RPBE": 2.75, "optB86b-vdW": 2.77}, "Ni-rich": {"r²SCAN": 1.35, "PBEsol": 1.12, "RPBE": 1.2, "optB86b-vdW": 1.16}, "Si-rich": {"r²SCAN": 2.93, "PBEsol": 3.0, "RPBE": 2.75, "optB86b-vdW": 2.77}}, "agreement": "r²SCAN, PBEsol, RPBE and optB86b-vdW put its value against pure Si from 2.75 to 3.00 eV, a spread of 9% of r²SCAN's value.", "in r²SCAN": {"guest's nearest atoms' distances, Å": {"Ni": [2.4, 2.4, 2.41, 2.41, 2.43, 2.43, 2.47, 2.53, 2.64, 2.65], "Si": [2.95, 3.01, 3.01]}, "guest's Bader charge, e": 0.82, "guest's Bader volume, Å³": 13.1, "guest's moment, μB": 0.0, "relaxation volume, Å³": 6.3, "those distances in the perfect crystal, Å": {"Ni": [2.29, 2.29, 2.29, 2.3, 2.32, 2.32, 2.39, 2.55, 2.55, 2.68]}, "guest's distance from the site, Å": 0.18, "largest move of a host atom, Å": 0.15, "strain energy of the fixed cell, eV": 0.03, "atoms around the guest (x y z from it, Å)": "Ni -1.11 1.98 -0.77; Ni -1.11 -1.98 -0.77; Ni 0.80 1.92 1.21; Ni 0.80 -1.92 1.20; Ni -0.68 0.00 2.33; Ni 0.03 0.00 -2.43; Ni 2.45 0.00 0.31; Ni -2.50 0.00 0.34; Ni 1.35 1.87 -1.30; Ni 1.35 -1.87 -1.30; Si -2.22 0.00 -1.94; Si -1.84 1.85 1.51; Si -1.84 -1.85 1.51; Si 2.53 0.00 -1.98; Ni 1.80 0.00 2.77"}}, "added, as an interstitial": {"solution energy, eV": {"r²SCAN": 4.4, "PBEsol": 4.53, "RPBE": 3.87, "optB86b-vdW": 4.11}, "agreement": "r²SCAN, PBEsol, RPBE and optB86b-vdW put it from 3.87 to 4.53 eV, a spread of 15% of r²SCAN's value.", "in r²SCAN": {"form": "The guest is on a site of Ni, 0.11 Å from its centre. Empty or shared site: Ni (3.7 Å from the guest). An atom of Ni (2.6 Å from the guest) lies off the sites, 2.07 Å from an atom of Si. An atom of Ni (4.7 Å from the guest) lies off the sites, 2.04 Å from an atom of Si.", "guest's nearest atoms' distances, Å": {"Si": [2.44, 2.5, 2.52, 2.6, 2.62], "Ni": [2.62, 2.62, 2.65, 2.66, 2.66, 2.71, 2.75, 2.78, 2.83, 3.16]}, "guest's Bader charge, e": 0.58, "guest's Bader volume, Å³": 13.8, "guest's moment, μB": 0.0, "relaxation volume, Å³": 25.1, "atoms around the guest (x y z from it, Å)": "Si -1.45 -1.91 -0.47; Si 1.02 -0.03 -2.28; Si -1.78 1.70 -0.50; Si 1.35 1.74 1.39; Ni 1.51 -1.91 -0.96; Si 1.20 -1.91 1.35; Ni 2.53 -0.12 0.67; Ni 0.02 2.64 -0.11; Ni 0.65 -0.06 2.58; Ni -2.53 -0.10 0.81; Ni 1.81 1.70 -1.07; Ni -2.11 -0.08 -1.76; Ni -1.15 1.76 1.82; Ni -1.06 -1.89 1.83; Ni -0.45 1.78 -2.57; Ni -0.46 -1.79 -2.64; Si -1.61 -0.05 3.03", "strain energy of the fixed cell, eV": 0.42}}}, "compared": {"Ni-rich": {"lowest of these sites": {"r²SCAN": "Si site", "PBEsol": "Si site", "RPBE": "Si site", "optB86b-vdW": "Si site"}, "each route's highest saddle over the guest on its lowest site, eV": {"as an interstitial": {"r²SCAN": 5.0, "PBEsol": 5.25, "RPBE": 4.44, "optB86b-vdW": 4.79}, "by Ni vacancies": {"r²SCAN": 3.01, "PBEsol": 3.38, "RPBE": 2.79, "optB86b-vdW": 3.07}}, "lowest of these routes": {"r²SCAN": "by Ni vacancies", "PBEsol": "by Ni vacancies", "RPBE": "by Ni vacancies", "optB86b-vdW": "by Ni vacancies"}}, "Si-rich": {"lowest of these sites": {"r²SCAN": "Ni site", "PBEsol": "Ni site", "RPBE": "Ni site", "optB86b-vdW": "Ni site"}, "each route's highest saddle over the guest on its lowest site, eV": {"as an interstitial": {"r²SCAN": 5.59, "PBEsol": 5.69, "RPBE": 5.06, "optB86b-vdW": 5.31}, "by Ni vacancies": {"r²SCAN": 2.02, "PBEsol": 1.96, "RPBE": 1.86, "optB86b-vdW": 1.98}}, "lowest of these routes": {"r²SCAN": "by Ni vacancies", "PBEsol": "by Ni vacancies", "RPBE": "by Ni vacancies", "optB86b-vdW": "by Ni vacancies"}}}, "notes_on_the_results": {"doubts": ["The route as an interstitial has doubts, which its own record lists."]}, "run_times": ["r²SCAN relaxation of the perfect supercell, in our DFT code (96 atoms): 31 s on 16 vCPUs (AMD EPYC).", "r²SCAN single points at the full cutoff, on the fine mesh with a search for lower electronic states, and on the coarse mesh, in our DFT code, 11 runs (96 to 97 atoms): 29 to 43 s each on one H100.", "single points in PBEsol, RPBE, optB86b-vdW, in our DFT code, 4 runs (96 to 97 atoms): 13 to 38 s each on one H100.", "relaxations of a reference crystal or molecule in each functional, in our DFT code, 8 runs (1 to 12 atoms): 6 to 52 s each on 8 vCPUs (AMD EPYC).", "a search for single sites' forms with the learned potential PET-OMat-S 1.0, which only proposes structures, 2 runs (96 atoms): 51 to 74 s each on 4 vCPUs (AMD EPYC).", "r²SCAN relaxations of one site, in our DFT code, 2 runs (96 atoms): 92 to 243 s each on 8 vCPUs (AMD EPYC 9755).", "a search for forms and paths with the learned potential PET-OMat-S 1.0, which only proposes structures (97 atoms): 1,491 s on 8 vCPUs (Intel Xeon).", "a stretch of the search for the lowest path, which is many r²SCAN relaxations and elastic bands, in our DFT code (97 atoms): 610 s on one H100."]}